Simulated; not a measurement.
{"material": "amorphous SiO₂/largely crystalline HfO₂ with an oxide layer of 50% Ca and 50% Mg", "family": "dipole layers between amorphous silica and largely crystalline hafnia", "design": {"dopant": "Mg", "codopant": "Ca", "share": 50}, "added_cations_1e14_per_cm2": {"Ca": 3.63, "Mg": 3.63}, "method": "Learned potentials made this structure. NEP89 quenched the two films, and PET-MAD relaxed them, and then, with every mass set to 25 u, melted the middle of the stack at 5000 K, held it at 3200 K for 4.5 ps, cooled it to 1400 K in 9 ps and then to 100 K, and relaxed it. r²SCAN at 500 eV (PAW, Γ point, dipole correction) then relaxed it for up to 12 steps, towards 0.12 eV/Å. Atoms tagged 0 stayed where the potentials put them, and those tagged 2 moved as one body. The undoped stacks' and crystalline oxides' values were calculated beforehand in the DFT code, with the same PAW files. A threshold shift is the vacuum step of a blank, which is the same stack with a layer of HfO₂, less this stack's.", "check_against_measurements": "This method missed its check: for six elements, differences between mean shifts were 0.32 V off, where 0.25 was allowed and predicting no change gives 0.44. That supports a large change's direction, and not its size. The other quantities are unchecked. No measured shift was compared for Ca.", "limits": "There is no silicon channel, gate metal or fixed charge, and the layer was put at the interface by hand. The potentials have no explicit long-range electrostatics. PET-MAD's energies favour large dipoles more than r²SCAN's do, so it probably exaggerates differences between layers. The slab's free faces can set its gap. The melt's height is fixed by an assumed volume for each oxide, which the added thickness mostly repeats.", "note": "This is one small glass. Its step scatters from glass to glass by 0.6 to 1.2 V, depending on the layer, so only the mean of many is a prediction. A state's shares are as the DFT code divides it among the atoms, and another division would give other shares.", "zero_of_the_shifts": "The blank only adds HfO₂ to HfO₂, which should shift nothing, yet its vacuum step lies 0.26 ± 0.05 V from that of the stack with no layer, for an unknown cause. So the zero of these shifts is unsure by about that much, and those from the blank were mostly more negative than the measured ones.", "threshold_shift_of_all_cells_V": {"mean": -0.598, "standard_error": 0.076, "cells": 128, "mean_from_the_stack_with_no_layer": -0.333}, "r2SCAN": {"vacuum_step_hafnia_less_silica_eV": 0.182, "slab_gap_eV": 4.044, "highest_filled_state_shares": {"Si": 0.0, "O": 0.95, "Hf": 0.05, "Mg": 0.0, "Ca": 0.0}, "lowest_empty_state_shares": {"Si": 0.21, "O": 0.68, "Hf": 0.04, "Mg": 0.02, "Ca": 0.05}, "threshold_shift_V": -2.023, "largest_force_left_eV_per_angstrom": 0.1, "dopants": {"Ca": {"effective_coordination_number": 5.11, "oxygen_bond_angstrom": 2.341, "share_of_its_oxygens_on_Si": 0.53, "share_of_its_oxygens_on_Hf": 0.58}, "Mg": {"effective_coordination_number": 4.66, "oxygen_bond_angstrom": 2.05, "share_of_its_oxygens_on_Si": 0.44, "share_of_its_oxygens_on_Hf": 0.69}}, "Si_O_Si_bridges": 40, "oxygens_on_one_Si": 16, "O_O_bonds": 0}, "structure_from_the_learned_potentials": {"cell_angstrom": [10.5, 10.5, 29.0], "elements": "Si O O O O Si Si O O O Si O Si O O Si Si O Si Si O O O O O O O Si O O Si O O O O O O O Si O Si Si O O Si O Si O O O O Si O O O O Si O O O Si O O Si O O Si O O Si Si Si O O O O Hf O O Hf Hf O O O O O Hf O O O O O Hf O O O Hf O O O O O O Hf O O Hf Hf Hf O O O O O Hf O O Hf Hf Hf O O Hf O O Hf O O O O Hf Hf O O Hf O Hf O Hf Hf O Hf Hf O Mg O O O Ca O Mg O O O Ca O Mg Mg Ca Ca", "tags": "1111101001001000110101010100110100111100100110101001001000011110010110111121112112111211121211222122111121221212211111122222212121221122221222221111111111111111", "positions_angstrom": [[9.3, 4.951, 12.391], [6.708, 7.599, 14.363], [3.082, 8.204, 11.63], [4.175, 10.297, 16.387], [1.508, 4.113, 17.367], [1.683, 9.349, 6.204], [9.2, 6.758, 9.885], [3.358, 4.165, 8.8], [4.925, 0.256, 5.962], [7.146, 9.298, 12.448], [9.61, 0.079, 6.389], [5.833, 0.377, 8.429], [4.004, 2.738, 11.835], [0.012, 7.313, 9.081], [5.95, 8.423, 5.633], [5.747, 9.278, 8.699], [8.279, 1.394, 10.122], [1.284, 0.603, 12.479], [7.364, 8.308, 6.477], [6.898, 2.822, 12.478], [2.105, 6.207, 8.048], [9.313, 3.002, 15.397], [8.967, 1.576, 6.211], [0.269, 4.141, 12.575], [4.511, 8.769, 7.753], [5.189, 8.866, 10.169], [7.072, 8.589, 8.06], [4.584, 9.181, 6.159], [7.951, 10.296, 10.046], [5.444, 3.47, 12.05], [1.116, 0.447, 8.51], [8.077, 3.935, 12.308], [8.209, 4.13, 6.901], [3.106, 8.949, 5.481], [0.323, 5.439, 15.472], [1.889, 6.203, 13.101], [7.182, 1.878, 11.176], [6.854, 10.05, 15.359], [8.014, 2.541, 7.133], [8.266, 6.064, 8.801], [5.961, 8.392, 13.148], [0.682, 6.831, 7.676], [0.907, 7.991, 6.598], [2.86, 3.784, 12.326], [5.772, 10.081, 16.586], [1.533, 2.036, 8.495], [8.235, 9.255, 11.268], [8.243, 2.182, 8.705], [1.652, 5.233, 10.568], [2.145, 10.183, 7.516], [6.48, 2.259, 6.725], [0.264, 0.243, 11.322], [10.131, 0.107, 7.946], [10.202, 5.732, 7.02], [9.791, 1.48, 10.808], [7.892, 6.78, 6.308], [8.597, 5.654, 7.252], [3.987, 2.076, 7.535], [8.492, 9.428, 6.069], [8.248, 7.814, 10.604], [1.705, 4.905, 12.174], [3.965, 6.377, 9.921], [9.594, 5.696, 11.002], [5.31, 1.259, 7.166], [0.48, 10.253, 5.51], [3.588, 2.128, 10.27], [3.064, 2.584, 8.733], [1.229, 10.362, 10.019], [5.45, 7.192, 12.101], [2.675, 5.5, 9.368], [4.366, 7.572, 10.93], [0.575, 5.423, 17.033], [6.958, 4.621, 16.073], [7.053, 5.498, 19.904], [1.99, 9.32, 21.705], [2.148, 8.909, 15.184], [8.322, 8.583, 15.519], [5.68, 5.838, 17.878], [8.989, 9.32, 21.703], [3.377, 8.426, 16.879], [1.751, 6.981, 19.502], [3.741, 8.994, 23.518], [3.703, 10.436, 19.917], [9.248, 1.376, 17.416], [7.728, 0.173, 19.75], [1.986, 1.347, 21.503], [7.956, 1.5, 15.728], [0.124, 7.974, 19.695], [9.541, 5.015, 17.585], [5.49, 4.068, 21.703], [3.19, 2.228, 18.813], [8.99, 4.072, 21.707], [5.612, 7.044, 19.458], [7.551, 3.002, 18.898], [3.739, 1.301, 23.458], [0.239, 6.553, 23.468], [3.741, 10.433, 21.987], [9.302, 9.182, 17.263], [7.24, 6.552, 23.463], [1.991, 4.072, 21.702], [1.426, 6.74, 17.485], [0.001, 0.042, 19.856], [0.678, 5.249, 19.829], [2.08, 3.828, 19.302], [0.242, 3.742, 23.517], [1.785, 9.784, 17.698], [5.489, 7.847, 23.093], [0.239, 10.435, 21.988], [5.998, 6.435, 15.994], [7.238, 3.742, 23.519], [0.558, 2.382, 19.136], [0.239, 8.995, 23.516], [8.987, 1.348, 21.507], [3.468, 5.223, 19.858], [0.5, 9.889, 16.037], [1.244, 1.226, 15.606], [3.623, 7.747, 18.833], [9.053, 1.702, 19.369], [8.988, 8.987, 19.282], [8.989, 7.848, 23.094], [8.991, 6.599, 21.509], [3.741, 6.552, 23.465], [5.489, 2.596, 23.093], [5.487, 1.347, 21.507], [0.239, 1.302, 23.46], [7.59, 4.809, 18.134], [7.238, 8.993, 23.518], [4.633, 9.183, 13.572], [5.487, 6.595, 21.51], [9.292, 0.249, 14.972], [8.99, 2.596, 23.093], [1.989, 7.849, 23.097], [7.918, 6.934, 16.509], [7.222, 8.095, 19.405], [0.24, 5.187, 21.994], [5.491, 9.318, 21.701], [3.741, 5.185, 21.992], [7.24, 1.3, 23.464], [2.003, 0.627, 19.251], [7.24, 5.184, 21.992], [1.988, 6.599, 21.512], [1.99, 2.596, 23.089], [7.241, 10.434, 21.99], [3.74, 3.742, 23.517], [8.862, 4.94, 15.399], [4.053, 7.005, 15.545], [9.091, 5.932, 13.616], [5.622, 8.509, 17.127], [3.361, 10.367, 11.271], [4.004, 1.416, 12.702], [0.256, 2.57, 16.849], [9.751, 9.56, 11.78], [7.061, 2.118, 13.907], [10.128, 8.385, 14.816], [0.042, 2.022, 13.816], [6.365, 0.935, 17.254], [0.322, 6.758, 14.142], [3.179, 7.715, 13.73], [3.206, 0.442, 14.505], [5.416, 1.553, 19.235]]}, "structure_after_r2SCAN": {"cell_angstrom": [10.5, 10.5, 29.0], "elements": "Si O O O O Si Si O O O Si O Si O O Si Si O Si Si O O O O O O O Si O O Si O O O O O O O Si O Si Si O O Si O Si O O O O Si O O O O Si O O O Si O O Si O O Si O O Si Si Si O O O O Hf O O Hf Hf O O O O O Hf O O O O O Hf O O O Hf O O O O O O Hf O O Hf Hf Hf O O O O O Hf O O Hf Hf Hf O O Hf O O Hf O O O O Hf Hf O O Hf O Hf O Hf Hf O Hf Hf O Mg O O O Ca O Mg O O O Ca O Mg Mg Ca Ca", "tags": "1111101001001000110101010100110100111100100110101001001000011110010110111121112112111211121211222122111121221212211111122222212121221122221222221111111111111111", "positions_angstrom": [[9.344, 4.937, 12.355], [6.677, 7.7, 14.311], [3.039, 8.24, 11.557], [4.188, 10.42, 16.303], [1.545, 4.306, 17.283], [1.683, 9.349, 6.204], [9.214, 6.736, 9.886], [3.358, 4.165, 8.8], [4.925, 0.256, 5.962], [7.138, 9.347, 12.375], [9.61, 0.079, 6.389], [5.833, 0.377, 8.429], [4.049, 2.819, 11.802], [0.012, 7.313, 9.081], [5.95, 8.423, 5.633], [5.747, 9.278, 8.699], [8.305, 1.38, 10.112], [1.309, 0.656, 12.462], [7.364, 8.308, 6.477], [6.924, 2.822, 12.451], [2.105, 6.207, 8.048], [9.298, 3.126, 15.325], [8.967, 1.576, 6.211], [0.332, 4.176, 12.578], [4.511, 8.769, 7.753], [5.188, 8.872, 10.157], [7.072, 8.589, 8.06], [4.584, 9.181, 6.159], [8.009, 10.278, 9.997], [5.514, 3.518, 11.954], [1.116, 0.447, 8.51], [8.187, 3.846, 12.298], [8.209, 4.13, 6.901], [3.106, 8.949, 5.481], [0.301, 5.592, 15.406], [1.874, 6.292, 13.062], [7.208, 1.825, 11.184], [6.862, 10.155, 15.298], [8.014, 2.541, 7.133], [8.266, 6.064, 8.801], [5.938, 8.469, 13.085], [0.682, 6.831, 7.676], [0.907, 7.991, 6.598], [2.955, 3.915, 12.287], [5.777, 10.192, 16.518], [1.533, 2.036, 8.495], [8.272, 9.263, 11.246], [8.243, 2.182, 8.705], [1.642, 5.26, 10.554], [2.145, 10.183, 7.516], [6.48, 2.259, 6.725], [0.297, 0.261, 11.312], [10.131, 0.107, 7.946], [10.202, 5.732, 7.02], [9.822, 1.488, 10.774], [7.892, 6.78, 6.308], [8.597, 5.654, 7.252], [3.987, 2.076, 7.535], [8.492, 9.428, 6.069], [8.302, 7.793, 10.648], [1.739, 4.973, 12.165], [3.965, 6.376, 9.915], [9.61, 5.608, 10.926], [5.31, 1.259, 7.166], [0.48, 10.253, 5.51], [3.6, 2.148, 10.265], [3.064, 2.584, 8.733], [1.254, 10.362, 10.013], [5.418, 7.229, 12.085], [2.675, 5.5, 9.368], [4.338, 7.593, 10.909], [0.587, 5.602, 16.963], [6.928, 4.689, 15.984], [7.082, 5.696, 19.8], [2.02, 9.547, 21.609], [2.124, 9.056, 15.1], [8.297, 8.673, 15.507], [5.687, 5.99, 17.791], [9.019, 9.547, 21.607], [3.365, 8.555, 16.795], [1.763, 7.194, 19.412], [3.771, 9.22, 23.421], [3.724, 10.649, 19.816], [9.307, 1.492, 17.35], [7.754, 0.378, 19.672], [2.016, 1.574, 21.407], [7.956, 1.614, 15.706], [0.162, 8.202, 19.621], [9.57, 5.155, 17.53], [5.52, 4.295, 21.607], [3.208, 2.421, 18.683], [9.02, 4.299, 21.61], [5.628, 7.221, 19.358], [7.586, 3.178, 18.775], [3.769, 1.528, 23.361], [0.268, 6.78, 23.372], [3.771, 10.66, 21.891], [9.287, 9.288, 17.208], [7.27, 6.779, 23.367], [2.021, 4.298, 21.606], [1.429, 6.94, 17.389], [0.02, 0.253, 19.764], [0.717, 5.46, 19.722], [2.124, 4.022, 19.224], [0.272, 3.969, 23.42], [1.792, 9.948, 17.618], [5.519, 8.074, 22.997], [0.269, 10.662, 21.892], [5.965, 6.484, 15.89], [7.268, 3.969, 23.422], [0.589, 2.589, 19.067], [0.269, 9.222, 23.42], [9.017, 1.575, 21.41], [3.512, 5.421, 19.76], [0.466, 10.021, 15.984], [1.218, 1.364, 15.543], [3.642, 7.933, 18.744], [9.09, 1.905, 19.295], [8.997, 9.182, 19.248], [9.019, 8.075, 22.998], [9.021, 6.826, 21.413], [3.771, 6.778, 23.369], [5.519, 2.823, 22.997], [5.517, 1.574, 21.411], [0.269, 1.528, 23.364], [7.604, 4.994, 18.036], [7.268, 9.22, 23.422], [4.606, 9.3, 13.428], [5.517, 6.822, 21.414], [9.277, 0.371, 14.904], [9.02, 2.823, 22.996], [2.019, 8.076, 23.001], [7.908, 6.965, 16.409], [7.232, 8.285, 19.299], [0.27, 5.414, 21.898], [5.521, 9.545, 21.605], [3.77, 5.412, 21.896], [7.27, 1.527, 23.368], [2.023, 0.824, 19.151], [7.27, 5.41, 21.895], [2.018, 6.826, 21.416], [2.02, 2.823, 22.993], [7.271, 10.661, 21.894], [3.769, 3.969, 23.421], [8.848, 5.064, 15.333], [4.033, 7.129, 15.46], [9.084, 5.991, 13.507], [5.633, 8.623, 17.045], [3.419, 10.405, 11.35], [4.028, 1.527, 12.703], [0.272, 2.748, 16.773], [9.78, 9.585, 11.776], [6.998, 2.175, 13.904], [10.085, 8.494, 14.769], [-0.013, 2.082, 13.765], [6.38, 1.046, 17.186], [0.281, 6.887, 14.059], [3.148, 7.822, 13.697], [3.164, 0.617, 14.501], [5.432, 1.744, 19.145]]}, "run_times": ["melt and quench of 2 cells with the learned potential PET-MAD, 64 runs (160 atoms): 2,110 to 10,808 s each on 4 vCPUs (AMD EPYC, Intel Xeon).", "r²SCAN relaxation, 128 runs (160 atoms): 82 to 822 s each on 16 vCPUs (AMD EPYC, Intel Xeon).", "HSE06 single point, 4 runs (160 atoms): 378 to 899 s each on 16 vCPUs (AMD EPYC, Intel Xeon)."]}